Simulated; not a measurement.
{"formula": "Sr3Ga3N5", "space_group": "P-1", "property": "refractive index and optical absorption", "method": {"name": "r²SCAN by independent particles, moved to HSE06's gap, without excitons, local fields, phonons or spin–orbit coupling", "program": "dft", "known_error": "In our tests on 54 crystals with direct gaps over 1.2 eV, it missed the refractive index measured below the gap by 3% on average, while Abbe numbers were about a quarter too high, and absorption near the edge was often only half the measured."}, "notes": ["The onsets share the error of HSE06's gap. In our tests on 150 semiconductors to which it gave 1 to 4 eV, HSE06 missed the measured gap by 0.3 eV on average, and was up to about 1 eV too narrow in ionic ones.", "The remaining notes are on the crystal's structure and ground state.", "The gap in r²SCAN is typically 20 to 30% too narrow, by our tests."], "structure": {"cell": {"a": 5.932, "b": 7.212, "c": 8.684, "alpha": 108.36, "beta": 103.6, "gamma": 95.26}, "sites": [["Sr", "2i", 0.1563, 0.1548, 0.2025], ["Sr", "2i", 0.1681, 0.3623, 0.8733], ["Sr", "2i", 0.3185, 0.911, 0.6087], ["Ga", "2i", 0.2089, 0.455, 0.5686], ["Ga", "2i", 0.3775, 0.6212, 0.2844], ["Ga", "2i", 0.4088, 0.8159, 0.973], ["N", "2i", 0.1139, 0.5525, 0.3817], ["N", "2i", 0.2458, 0.7231, 0.11], ["N", "2i", 0.2658, 0.0267, 0.9061], ["N", "2i", 0.3389, 0.213, 0.5272], ["N", "2i", 0.4553, 0.6094, 0.7771]], "relaxed_in": "r²SCAN", "starting_structure": "a measured one from the Crystallography Open Database"}, "values": {"refractive_index_at_long_wavelengths": 2.3, "electronic_permittivity": 5.27, "refractive_index_at_589_nm": 2.42, "refractive_index_at_589_nm_by_polarisation": {"at 12° from b": 2.39, "at 38° from c": 2.43, "at 7° from a": 2.44}, "birefringence_at_long_wavelengths": 0.044, "birefringence_at_589_nm": 0.051, "abbe_number": null, "onset_of_direct_absorption_at_1_per_μm_eV": 2.69, "onset_above_band_gap_eV": 0.13, "onset_of_direct_absorption_at_10_per_μm_eV": 3.78, "direct_absorption_at_589_nm_per_μm": 0, "efficiency_of_an_ideal_solar_cell_0.5_μm_thick_by_direct_absorption_percent": 9.2}, "ground_state": {"method": "r²SCAN", "program": "dft", "energy_above_hull_meV_per_atom": 0, "magnetic_order": "none"}, "notes_on_the_results": {"notes": ["Every transition is moved up by 0.67 eV, which makes the least direct gap 2.56 eV, as in HSE06. That is also its band gap.", "The transition across r²SCAN's least direct gap, at Γ, is allowed: its Kane energy 2|p|²/m is 1.93 eV, as a mean over polarisations.", "Some polarisation reaches 1 per μm at 2.58 eV, and at 2.88 eV all of them do, a spread of 0.30 eV. The first polarisation lies at 43° from b and the last at 42° from c, 90° apart.", "Up to 10 eV, the mean ε₂, smoothed, has a peak of 6.5 at 6.3 eV.", "The mean index rises by 0.1405 from 656 to 486 nm, for an Abbe number of 10.1, which doesn't count, since the crystal absorbs at or near those wavelengths.", "Sunlight (AM1.5G) offers 5.5 mA/cm² above the band gap of 2.56 eV, of which a film 500 nm thick on a mirror, with no reflection at its front, absorbs 4.4. With only the radiative loss of a perfect absorber with that gap, a film's efficiency would be 9.2%."]}, "run_times": {"this_property": ["HSE06 single point (22 atoms, 36 k-points): 4.5 min on 16 vCPUs (AMD EPYC).", "r²SCAN single point with independent-particle optics, 2 runs (22 atoms, 60 k-points): 15 s (1 k-point for the optics, 63 empty bands) and 5.1 min (101 empty bands) on 16 vCPUs (AMD EPYC).", "Together these used 2.6 vCPU-hours."]}}